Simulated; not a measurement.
{"formula": "K5AmMo4O16", "space_group": "P2/m", "property": "orbital make-up of the electronic states", "method": {"name": "r²SCAN, with Löwdin's projections of the states", "program": "our DFT code", "known_error": "In our tests on 61 crystals, our DFT code and VASP agreed within 0.05 eV on a centre and 1 point on a share nine times in ten, but another choice of orbitals often changes a share by 10 to 60% of itself, and typically moves a centre by 0.1 eV, or by 0.3 for an early metal's d and 0.7 for a metal's p."}, "notes": ["Our DFT code projects the states on free atoms' orbitals, made orthogonal by Löwdin's method, and our own script averages over energy, so counts and shares are approximate.", "A shell's centre is the mean energy of the middle 80% of its filled states, over all its element's atoms, and its marks are the means around their 10% and 90% points. Its count includes its share of the bonds, so a formally empty shell has one too.", "What a shell has below the lowest energy that is counted, as in the 2s bands of N, O and F, is left out, so its count can be short.", "Energies are from the valence-band top, and states are counted down to −12 eV, or −17 for K 3p. A shell may have gaps between its marks, so its centre is a mean and needn't be a level. Weight in a distant band can pull a mark far out, and the centre too.", "In reality the 5f states of Am are much changed by spin–orbit coupling and by correlation, which are left out, so their figures are only a rough guide.", "The shares of the highest filled and the lowest empty state are means over any states that are degenerate with them. Those within 0.3 eV can differ, since a flatter band nearby can outweigh that state.", "The rest of the states lies in shells that aren't named, such as most elements' outer s, or in no orbital, as between the atoms. Most metals' empty p shells aren't projected on, so their neighbours' counts and shares take in part of that weight.", "The d shell of Am is wide enough to take in part of the neighbours' states, so its weight in the filled states can be too high.", "The remaining notes are on the crystal's structure and ground state.", "Nearly all the compounds of Am from which the hull is built are copies of like elements' compounds, so a missing competing phase is likelier than usual.", "A partly filled 5f shell has several states in r²SCAN, and a calculation can end in one that is up to 0.1 eV per atom above the lowest, with another gap and another ranking of the magnetic orders. In our tests against measurement, r²SCAN bound trivalent americium too weakly, by about 0.8 eV for each Am atom, and tetravalent by 0.4. So it can make americium divalent where it really isn't.", "The ground state's moments on americium are the spins alone, without the orbital moments that spin–orbit coupling brings. In trivalent americium, the usual kind, the orbital moment cancels the spin, so americium may really have no moment.", "r²SCAN puts the filled 5f levels of americium too high and the empty ones too low, so the real gap may be much wider than r²SCAN's, as it was by 1.5 to 2 eV in our tests of three dioxides.", "With spin–orbit coupling a gap in r²SCAN is usually too narrow, so it needn't be nearer the real one than the gap without.", "r²SCAN can choose the wrong magnetic order, or give one to a crystal that really has none."], "caution": "The crystal's structure or ground state is in some doubt; see the notes after the results.", "structure": {"cell": {"a": 7.803, "b": 6.101, "c": 9.555, "beta": 106.64}, "sites": [["K", "1a", 0, 0, 0], ["K", "2m", 0.4164, 0, 0.8115], ["K", "2n", 0.1493, 0.5, 0.7088], ["Am", "1h", 0.5, 0.5, 0.5], ["Mo", "2m", 0.1907, 0, 0.4084], ["Mo", "2n", 0.2865, 0.5, 0.0946], ["O", "2m", 0.0432, 0, 0.6621], ["O", "2m", 0.2798, 0, 0.2618], ["O", "2n", 0.1001, 0.5, 0.1615], ["O", "2n", 0.4837, 0.5, 0.2532], ["O", "4o", 0.2761, 0.2429, 0.512], ["O", "4o", 0.2867, 0.2683, 0.9855]], "relaxed_in": "r²SCAN", "starting_structure": "a guess, made by putting other elements into another crystal's structure, with its cell estimated from like compounds, by learned potentials and a fit to DFT's volumes"}, "values": {"filled_shells": {"K 3p": {"electrons_per_atom": 6.0, "centre_eV": -12.89, "lower_mark_eV": -13.1, "upper_mark_eV": -12.6}, "Am 6d": {"electrons_per_atom": 1.1, "centre_eV": -4.66, "lower_mark_eV": -6.0, "upper_mark_eV": -3.0}, "Am 5f": {"electrons_per_atom": 6.2, "centre_eV": -0.67, "lower_mark_eV": -2.6, "upper_mark_eV": -0.1}, "Mo 4d": {"electrons_per_atom": 3.4, "centre_eV": -5.36, "lower_mark_eV": -5.9, "upper_mark_eV": -4.7}, "O 2p": {"electrons_per_atom": 4.8, "centre_eV": -3.68, "lower_mark_eV": -5.6, "upper_mark_eV": -2.3}}, "shares_within_0.3_eV_of_the_valence_band_top_percent": {"Am 5f": 87, "O 2p": 9, "Mo 4d": 2, "the rest": 2}, "shares_within_0.3_eV_of_the_conduction_band_bottom_percent": {"Am 5f": 84, "O 2p": 9, "Mo 4d": 3, "the rest": 3}, "shares_of_the_highest_filled_state_percent": {"Am 5f": 84, "O 2p": 12, "Mo 4d": 1, "the rest": 3}, "shares_of_the_lowest_empty_state_percent": {"Am 5f": 84, "O 2p": 9, "Mo 4d": 4, "the rest": 3}, "other_spins_edge_below_the_valence_band_top_eV": 2.02, "other_spins_edge_above_the_conduction_band_bottom_eV": 1.66, "top_and_bottom_have_opposite_spins": false}, "ground_state": {"method": "r²SCAN", "program": "our DFT code", "energy_above_hull_meV_per_atom": 0, "magnetic_order": "ferromagnetic", "kind_of_order_is_decided_in_this_method": false}, "notes_on_the_results": {"notes": ["The highest energy at which K 3p holds most of the states is −12.45 eV, and the next band begins 6.10 eV above that.", "The remaining notes are on the crystal's structure and ground state.", "The magnetic order is undecided, since the lowest states are too close to rank with confidence.", "The gap depends on the order: in r²SCAN and on the same k-points, another state, with opposed spins and no net moment, has a gap that is 0.07 eV wider."]}, "run_times": {"this_property": ["Our DFT code, r²SCAN single point with density of states (26 atoms, 80 k-points, 432-point k-mesh for the density of states, spin-polarised): 3.6 min on 16 vCPUs (Intel Xeon)."]}}